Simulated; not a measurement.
{"formula": "Bi2(SO4)3", "space_group": "C2/c", "property": "elastic stiffness", "method": {"name": "r²SCAN, from the stresses under small strains with the atoms relaxed, at 0 K", "program": "dft", "known_error": "In our tests of r²SCAN on semiconductors and insulators without moments, the bulk modulus was typically 6% from the measured one (167 crystals), and the shear modulus 4%, mostly too high (57)."}, "notes": ["The values leave out spin–orbit coupling.", "The remaining notes are on the crystal's structure and ground state.", "A crystal with this formula and space group has been made, but this one began from another, predicted structure, and needn't have the same arrangement of atoms.", "With spin–orbit coupling a gap in r²SCAN is usually too narrow, so it needn't be nearer the real one than the gap without."], "caution": "Some of these results are doubtful; see the notes after them.", "structure": {"cell": {"a": 15.948, "b": 9.319, "c": 9.717, "beta": 125.91}, "sites": [["Bi", "8f", 0.1099, 0.2507, 0.068], ["S", "4e", 0, 0.0256, 0.25], ["S", "8f", 0.1327, 0.398, 0.7518], ["O", "8f", 0.0538, 0.1154, 0.2004], ["O", "8f", 0.0591, 0.2809, 0.6425], ["O", "8f", 0.0796, 0.0635, 0.8957], ["O", "8f", 0.0833, 0.4614, 0.1845], ["O", "8f", 0.16, 0.3805, 0.9258], ["O", "8f", 0.2261, 0.3844, 0.7567]], "relaxed_in": "r²SCAN", "starting_structure": "a calculated one from the Alexandria database"}, "values": {"bulk_modulus_GPa": null, "shear_modulus_GPa": null, "young_modulus_GPa": null, "poisson_ratio": null, "elastically_stable": null, "elastic_constants_GPa": null, "density_g_per_cm3": 4.01}, "measured": ["Measured on Bi2(SO4)3 (phase not stated): density 5.08 g/cm³."], "ground_state": {"method": "r²SCAN", "program": "dft", "energy_above_hull_meV_per_atom": 32, "magnetic_order": "none"}, "notes_on_the_results": {"notes": ["A strain of about 1% moves atoms by up to 0.54 Å, and that cell ends about 2 meV per atom below the relaxed crystal. So the crystal is unstable, or only a small barrier keeps it from a lower structure, and there are no reliable elastic constants. Atoms of the site O1, counting that element's sites in the structure's order, move furthest, one of them roughly along [011], under the strain ε₂ = −1%, ε₄ = +1.5% (x along a and y in the plane of a and b).", "A linear fit to the stresses all the same gives, in GPa, C₁₁ = 21.4, C₁₂ = 6.4, C₁₃ = 11.8, C₂₂ = 27.7, C₂₃ = 9.4, C₃₃ = 19.7, C₄₄ = 6.5, C₅₅ = 15.8, C₆₆ = 2.1, C₁₅ = −2.4, C₂₅ = −11.1, C₃₅ = −3.6, C₄₆ = −0.2 (atoms relaxed under strains of about 1%, x along a and y in the plane of a and b). Hill's mean of those gives a bulk modulus of 12.7 GPa and a shear modulus of 6.1 GPa. These numbers may be far off, and don't count as results.", "That fit includes the lower structure's stress, so its numbers aren't this crystal's.", "The remaining notes are on the crystal's structure and ground state.", "The crystal lies 32 meV per atom above another structure of this formula, one from the Materials Project in space group C2/c too but with its atoms arranged differently.", "Without spin–orbit coupling, a wide gap in r²SCAN of an oxide of Bi is typically within about 10% of the measured edge of absorption."]}, "run_times": {"this_property": ["r²SCAN relaxation in a fixed cell for the elastic constants, 8 runs (34 atoms, 45 k-points): from 45 s (7 steps) to 2.0 min (10 steps) on 16 vCPUs, summing to 9.7 min."]}}